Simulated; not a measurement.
{"formula": "NaY(CO3)F2", "space_group": "Pnma", "property": "relaxed structure and formation energy", "method": {"name": "r²SCAN", "program": "dft", "known_error": "On oxides and halides in our tests, it missed measured formation enthalpies by 0.07 eV per atom and volumes by 1% on average. Its competing phases and elements may have used any of our builds. Put on one zero, their energies agreed within 0.13 meV per atom in nine of ten, but about one magnetic run in fifty ended in another state."}, "notes": ["A learned potential took the relaxation's first steps, and DFT finished it. No distortion of lower symmetry was looked for, except any that an order of spins or orbitals brings, so the crystal may be unstable against one.", "The hull is built from a list of measured and predicted phases of these elements, in the same method. Most of those were relaxed by a learned potential and then loosely by DFT, which in a few left the potential's cell as it was.", "In our tests the cohesive energies of 22 transition metals missed by 0.4 eV per atom on average, and a compound carries its elements' errors in proportion.", "A label such as O1 counts that element's sites, in the structure's order.", "Our list of phases has no other structure of this formula, so none was compared.", "The gap in r²SCAN is typically 20 to 30% too narrow, by our tests."], "structure": {"cell": {"a": 6.309, "b": 6.955, "c": 9.157}, "sites": [["Na", "4c", 0.1699, 0.25, 0.2178], ["Y", "4c", 0.0113, 0.25, 0.5773], ["C", "4c", 0.4579, 0.25, 0.5585], ["O", "4c", 0.1571, 0.25, 0.9567], ["O", "4c", 0.3346, 0.25, 0.447], ["O", "4c", 0.3672, 0.25, 0.6858], ["F", "8d", 0.0437, 0.5605, 0.6307]], "relaxed_in": "r²SCAN", "before_relaxation": {"source": "a measured one from the Crystallography Open Database", "space_group": "Pnma", "cell": {"a": 6.301, "b": 6.959, "c": 9.17}, "sites": [["Na", "4c", 0.1711, 0.25, 0.2175], ["Y", "4c", 0.0131, 0.25, 0.5786], ["C", "4c", 0.4599, 0.25, 0.559], ["O", "4c", 0.1579, 0.25, 0.9554], ["O", "4c", 0.3375, 0.25, 0.4492], ["O", "4c", 0.3691, 0.25, 0.6856], ["F", "8d", 0.042, 0.5607, 0.63]]}}, "values": {"formation_energy_eV_per_atom": -2.951, "energy_above_hull_meV_per_atom": 0, "cohesive_energy_eV_per_atom": 5.84, "band_gap_eV": 6.0, "gap_is_direct": false, "least_direct_gap_eV": 6.21, "density_g_per_cm3": 3.47, "volume_Å3_per_atom": 12.56, "magnetic_order": "none", "dimensions_of_bonding": 3, "is_polar": false, "nearest_neighbours_Å": {"C–O": 1.26, "Y–F": 2.22, "Na–F": 2.34}, "neighbours": {"Na": "4 F (2 at 2.34 and 2 at 2.37 Å) and 3 O (1 at 2.34, 1 at 2.39 and 1 at 2.60 Å)", "Y": "4 F (2 at 2.22 and 2 at 2.34 Å) and 4 O at 2.26 to 2.46 Å [YF₄O₄ triangular dodecahedron]", "C": "3 O (1 at 1.26, 1 at 1.28 and 1 at 1.30 Å)", "O1": "1 C at 1.26 Å, 1 Y at 2.26 Å and 1 Na at 2.39 Å", "O2": "1 C at 1.28 Å, 2 Na at 2.34 and 2.60 Å and 1 Y at 2.36 Å", "O3": "1 C at 1.30 Å and 2 Y at 2.35 and 2.46 Å", "F": "2 Y at 2.22 and 2.34 Å and 2 Na at 2.34 and 2.37 Å"}, "shortest_distances_of_other_pairs_Å": {"Na–C": 2.86, "Na–Na": 3.21, "Na–Y": 3.44, "Y–Y": 3.76}, "lowest_mixture_of_other_formulas": [{"formula": "Na3Y(CO3)3", "space_group": "Ama2", "share_of_atoms": 0.4, "formation_energy_eV_per_atom": -2.155, "structure_is_from": "the Materials Project"}, {"formula": "NaYF4", "space_group": "P3", "share_of_atoms": 0.3, "formation_energy_eV_per_atom": -4.011, "structure_is_from": "the Materials Project"}, {"formula": "Y(CO3)F", "space_group": "P-62c", "share_of_atoms": 0.3, "formation_energy_eV_per_atom": -2.914, "structure_is_from": "our own calculations"}], "energy_above_that_mixture_meV_per_atom": -11}, "measured": ["Measured at an unlisted temperature: a = 6.301 Å, b = 6.959 Å and c = 9.170 Å (Grice and Chao, The Canadian Mineralogist 35, 743, 1997; COD 9004450). The relaxed volume is 0.1% smaller. In the measured cell, the relaxed fractional coordinates put every atom within 0.03 Å of its measured place.", "Measured: volume 12.57 Å³/atom (diffraction)."], "notes_on_the_results": {"notes": ["Through its 3 O and 4 F, Na shares faces with 2 Na and 2 Y, an edge with 1 C, and corners with 5 Y and 1 C. Through its 4 O and 4 F, Y shares faces with 2 Na, edges with 2 Y and 1 C, and corners with 5 Na, 2 Y and 2 C. Through its 3 O, C shares edges with 1 Na and 1 Y, and corners with 1 Na and 2 Y.", "The formation energy is relative to bcc Na, hcp Y (ferromagnetic in r²SCAN, unlike the real metal; the moments lower that metal by about 40 meV per Y atom), graphite, O₂ molecules and F₂ molecules.", "The relaxed crystal is itself among the listed phases, one from the Materials Project, and the Materials Project or the COD lists a sample in its space group.", "No moments survive from a start with parallel spins.", "The band gap is indirect, from Γ to a point near k = (0.44, 0, 0.3). The least direct gap lies at a point near k = (0.33, 0, 0). Here k is in the reciprocal axes of the conventional cell."]}, "run_times": {"relaxation_and_ground_state": ["The learned potential PET-MAD, first guess at the structure, which DFT may not use (32 atoms): 13 s on 4 vCPUs (Intel Xeon).", "r²SCAN single point (32 atoms, 24 k-points, spin-polarised): 23 s on 4 vCPUs (AMD EPYC).", "r²SCAN single point (32 atoms, 96 k-points): 9 s on 16 vCPUs (AMD EPYC).", "r²SCAN relaxation (32 atoms, 24 k-points, 5 steps): 9 s on 16 vCPUs (AMD EPYC).", "r²SCAN single point with band energies, 2 runs (32 atoms, 24 k-points): 12 s (bands at 28 k-points) and 15 s (bands at 53 k-points) on 16 vCPUs (AMD EPYC).", "r²SCAN single point with band energies (32 atoms, 24 k-points, bands at 8 k-points): 16 s on 4 vCPUs (AMD EPYC).", "Together these used 15 vCPU-minutes."]}}